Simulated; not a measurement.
{"formula": "GaO", "space_group": "P4_12_12", "property": "spin–orbit splittings at the band edges", "method": {"name": "r²SCAN with spin–orbit coupling", "program": "dft", "known_error": "In our tests on 11 semiconductors with no atom heavier than tellurium, r²SCAN's split-off energies were typically 5% under the measured ones (in Carrier and Wei, arXiv:cond-mat/0403409), while its gaps are usually too narrow, and its spin splittings have had only one test against measurement (Sakano et al., arXiv:1205.3005)."}, "notes": ["The bands, and so the gap, were made self-consistent with spin–orbit coupling, with no atom moved.", "Coordinates of k are in the reciprocal axes of the conventional cell.", "The remaining notes are on the crystal's structure and ground state.", "The gap in r²SCAN is typically 20 to 30% too narrow, by our tests."], "caution": "The crystal's structure or ground state is in some doubt; see the notes after the results.", "values": {"r²SCAN_gap_without_the_coupling_eV": 4.09, "r²SCAN_gap_with_the_coupling_eV": 4.08, "valence_top_at": "near k = (0.19, 0, 0)", "conduction_bottom_at": "near k = (0.49, 0, 0)", "valence_spin_splitting_meV": 2, "conduction_spin_splitting_meV": 1, "conduction_spin_splitting_coefficient_α_eV_Å": 0.06}, "structure": {"cell": {"a": 5.349, "c": 8.964}, "sites": [["Ga", "8b", 0.053, 0.1641, 0.1522], ["O", "8b", 0.0589, 0.7376, 0.4604]], "relaxed_in": "r²SCAN", "starting_structure": "a calculated one from the Alexandria database"}, "ground_state": {"method": "r²SCAN", "program": "dft", "energy_above_hull_meV_per_atom": 31, "magnetic_order": "none"}, "notes_on_the_results": {"notes": ["Without the coupling, neither edge is a threefold level that lies clear of the other bands, so no split-off energy is given.", "Spins at the valence edge: the band's two branches lie 1.9 meV apart. The edge is a valley away from the k-points at which time reversal makes them meet, so it has no Rashba coefficient.", "Spins at the conduction edge: the band's two branches lie within 1 meV of each other. Near X they part by 2αk, with a linear coefficient α of 0.06 eV Å along [1 0 0] and next to nothing across it. The spins keep mostly to one axis, along [1 0 0]. Their component along it makes up 100% of their squared length, with each direction of k weighted by its splitting squared. The points that are equivalent to it, or nearly, have other axes, and over them all the share is 50%.", "The remaining notes are on the crystal's structure and ground state.", "Another structure of this formula, one from Alexandria in space group Imm2, lies 24 meV per atom below the crystal."]}, "run_times": {"this_property": ["r²SCAN+SOC single point with band energies (16 atoms, 36 k-points, with a search for the band edges): 4.0 min on 16 vCPUs (AMD EPYC)."]}}